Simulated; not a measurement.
{"formula": "TlAgMoCl6", "space_group": "P2_1", "property": "refractive index and optical absorption", "method": {"name": "r²SCAN+U+rVV10 by independent particles, moved to HSE06's gap, without excitons, local fields, phonons or spin–orbit coupling", "program": "dft", "known_error": "Our tests don't cover a spectrum that fails its checks."}, "notes": ["Coordinates of k are in the reciprocal axes of the conventional cell.", "The remaining notes are on the crystal's structure and ground state.", "r²SCAN+U+rVV10 can choose the wrong magnetic order, or give one to a crystal that really has none.", "With a U, an order of the d orbitals can distort a crystal far more than it really does."], "caution": "Some of these results are doubtful; see the notes after them.", "structure": {"cell": {"a": 6.346, "b": 10.852, "c": 6.701, "beta": 90.28}, "sites": [["Tl", "2a", 0.0107, 0, 0.2377], ["Ag", "2a", 0.4539, 0.85, 0.7135], ["Mo", "2a", 0.4088, 0.6783, 0.2061], ["Cl", "2a", 0.1217, 0.7678, 0.0136], ["Cl", "2a", 0.2039, 0.7191, 0.5088], ["Cl", "2a", 0.2322, 0.4749, 0.1838], ["Cl", "2a", 0.2972, 0.0611, 0.6358], ["Cl", "2a", 0.413, 0.1592, 0.1145], ["Cl", "2a", 0.4212, 0.3719, 0.7209]], "relaxed_in": "r²SCAN+U+rVV10 (U = 2.7 eV on Mo)", "starting_structure": "a calculated one from the Alexandria database"}, "values": {"refractive_index_at_589_nm": null, "onset_of_direct_absorption_at_1_per_μm_eV": null}, "ground_state": {"method": "r²SCAN+U+rVV10", "program": "dft", "energy_above_hull_meV_per_atom": 54, "magnetic_order": "ferrimagnetic"}, "notes_on_the_results": {"notes": ["The unshifted direct gap is under 0.15 eV. The dipoles grow as one over that gap, and a shift doesn't shrink them, so the absorption near the edge can be far too high. So none of the figures in these notes is given as a value.", "Optical spectrum by independent particles, in the DFT code with r²SCAN+U+rVV10, without excitons, local fields, phonons or spin–orbit coupling. Every transition is moved up by 0.61 eV, which makes the least direct gap 0.73 eV, as in HSE06. The band gap in HSE06 is 0.60 eV, and without phonons nothing is absorbed between the two.", "The transition across r²SCAN+U+rVV10's least direct gap, at a point near k = (0.26, 0, −0.28), is weak: its Kane energy 2|p|²/m is 0.05 eV, as a mean over polarisations. No transition at that point up to 3.0 eV higher has a mean Kane energy of 1 eV. But absorption is strong just above that gap, from transitions at other k-points, so this one doesn't describe the edge, which is given no Kane energy.", "Averaged over polarisations, absorption reaches 1 per μm (10⁴ cm⁻¹) at 0.73 eV, which is 0.13 eV above the band gap of 0.60 eV, and 10 per μm at 0.77 eV. At 589 nm (2.10 eV) it is 9.1 per μm.", "The polarisations' onsets lie close together: their spread, from where one reaches 1 per μm to where all do, is 0.01 eV.", "Up to 8 eV, the mean ε₂, smoothed by 0.1 eV, has peaks of 10 at 0.9 eV, 1.9 at 1.8 eV and 5.0 at 7.1 eV.", "With the ions held, the mean permittivity is 8.35 in the static limit, for a long-wave index of 2.89 and a birefringence of 0.569. At 589 nm the mean refractive index is 1.75 (1.47 at 5° from c, 1.77 along b and 2.01 nearly perpendicular to the bc plane), with a birefringence of 0.536. That photon's energy lies above the direct gap, so the index there is the real part of a complex one, and can change fast with the wavelength. The mean index rises by 0.2153 from 656 to 486 nm, for an Abbe number of 3.5, which doesn't count, since the crystal absorbs at or near those wavelengths.", "Sunlight (AM1.5G) offers 62.1 mA/cm² above the band gap of 0.60 eV, of which a film 500 nm thick on a mirror, with no reflection at its front, absorbs 59.0 by direct transitions. With only the radiative loss of a perfect absorber with that gap, the film's efficiency would be 18.0%.", "The shift exceeds the gap that it corrects, so the strength of the absorption near the edge is uncertain. In a magnet one shift for all transitions is crude, and those within an ion's own shell, which colour many such crystals, are missing. With Tl, spin–orbit coupling could lower the edge by anything from almost nothing to about 1.2 eV, and no value from this spectrum is corrected for that. If p, d or f levels of Tl form a band edge, spin–orbit coupling mixes them, which can brighten a weak or forbidden transition, though not one that parity forbids.", "The remaining notes are on the crystal's structure and ground state.", "The crystal's relaxation began in space group P312 with 9 atoms in the primitive cell, and didn't keep that symmetry.", "The gap in r²SCAN+U+rVV10 may be too narrow, but a U on Mo or W can also open a gap in a crystal that is really a metal."]}, "run_times": {"this_property": ["HSE06 single point with band energies, 3 runs (18 atoms, 18 k-points, spin-polarised): from 4.1 min (bands at 12 k-points) to 8.4 min (bands at 14 k-points) on 16 vCPUs (Intel Xeon), summing to 17 min.", "PBEsol+U single point, 6 runs (18 atoms, 9 k-points, spin-polarised): 22 to 30 s each on 4 vCPUs (Intel Xeon), summing to 2.6 min.", "PBEsol+U search for the lowest filling of the orbitals (18 atoms, 9 k-points, spin-polarised, light settings): 2.2 min on 4 vCPUs (Intel Xeon).", "r²SCAN+U+rVV10 single point with independent-particle optics (18 atoms, 192 k-points, 48-point k-mesh for the optics, 184 bands, k·p interpolation between the k-points, spin-polarised): 4.4 min on 16 vCPUs (Intel Xeon).", "r²SCAN+U+rVV10 single point with independent-particle optics (18 atoms, 192 k-points, 1 k-point for the optics, 33 empty bands, spin-polarised): 7.0 min on 16 vCPUs (Intel Xeon).", "Together these used 7.9 vCPU-hours."]}}